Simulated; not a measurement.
{"material": "ZrRu₂ on In₂AsP(110)", "family": "metallic compounds on III–V and II–VI semiconductors", "design": {"semiconductor": "In2AsP", "face": "(110)", "contact": "ZrRu2"}, "name": "ZrRu₂ on In₂AsP(110)", "semiconductor": "In2AsP", "semiconductor_face": "(110)", "contact": "ZrRu2", "contact_structure": "relaxed from COD 1539261", "contact_space_group": "P6_3/mmc", "spin": "none, so any magnetic order is left out", "terminating_element": null, "segregated_element": null, "method": "Periodic cells of alternating semiconductor and contact, each with two interfaces and its own orientation of the contact, which takes the strain. The learned potential PET-MAD chose each cell's endings and arrangement. Our DFT code then relaxed all but the semiconductor's middle in r²SCAN (PAW, 480 eV). A barrier joins r²SCAN's Fermi level to the bulk's HSE06 band edges through the electrostatic potential in that middle, with spin–orbit coupling in the valence edge. It and the interface energy are means of the cell's two interfaces. The interface energy is against the bulk semiconductor and the strained contact, whose strain energy is the learned potential's, at the chemical potentials given, which are in the middle of any range that is left free, and against the pure element for any added atoms. That with no reservoir has each cell at the potentials that favour it least, of those that the two crystals allow with the difference between the two mixed elements held as given. A relaxation has settled once its forces are under 0.12 eV/Å and the next step promises under 0.03 eV, or once they are under 0.35 eV/Å and two steps have gained under 0.03 eV.", "check_against_measurements": {"summary": "This method failed its comparison with measurements on such contacts. Against 47 published barriers of cleanly laid contacts on III–V crystals, nearly all pure metals and two on an antimony-covered face, it was 0.30 eV off (root mean square), and 0.19 eV too low on average. The difference between two contacts on one crystal was 0.22 eV off, which is worse than the 0.17 eV of predicting none, though the difference between two semiconductors under one metal did beat that. These compounds, the ordered alloys and interface energies are unchecked. So these values are this method's, and aren't known to be a real contact's.", "properties": {}}, "notes": ["with one cell, the barrier is that of the arrangement found, and another search could give a different one", "arsenic's chemical potential is against its layers as r²SCAN relaxed them, which lie much further apart than in grey arsenic", "every interface is clean and at 0 K; the search lets the outer 3 to 4 Å of each crystal mix, which for a reactive metal can take up most or all of the contact, as that may be only 11 Å thick", "the search is short and can miss the lowest arrangement, and the barriers have no image lowering or band bending", "the k-mesh is shifted to leave out the zone's centre, so states at a band's very edge aren't sampled; a negative barrier means that the Fermi level lies in the band, and its size is rough", "VASP supplied the band edges' small steps from the k-mesh to the true extrema, and the spin–orbit shift", "the two mixed elements' chemical potentials differ as the energies of formation of InAs and InP do, or as nearly as the contact allows", "In₂AsP is an ordered crystal, which stands for the alloy with equal parts"], "caution": "Some of these results are doubtful; see the notes after them.", "electron_barrier_eV": -0.04, "hole_barrier_eV": 0.79, "hse06_band_gap_eV": 0.75, "interface_energy_J_per_m2": 0.24, "interface_energy_with_no_reservoir_J_per_m2": 0.63, "values_are": "means over the cells", "cells_without_a_result": 0, "barrier_standard_error_eV": 0.14, "barrier_standard_error_is": "from the 0.14 eV by which such a contact's cells usually scatter", "chemical_potentials_against_the_elements_eV": {"In": -0.37, "As": -0.39, "P": -0.37, "Zr": -0.61, "Ru": -0.3}, "cells": [{"contact_face": "(10-11)", "contact_strains_percent": [6.0, -3.1], "area_angstrom2": 102.0, "formula": "As24In48P27Ru53Zr33", "electron_barrier_eV": -0.04, "hole_barrier_eV": 0.79, "interface_energy_J_per_m2": 0.24, "k_mesh": [4, 4, 1], "largest_force_eV_per_angstrom": 0.086, "relaxation_settled": true, "thickest_mixed_layer_angstrom": 1.5, "contact_atoms": 86, "contact_atoms_over_3.6_angstrom_from_the_semiconductors": 55, "structure_from_the_learned_potential": {"lattice_angstrom": [[8.496, 6.001, 0.0], [-8.496, 6.001, 0.0], [-2.09, -2.81, 39.682]], "species": ["Ru", "Ru", "Ru", "Ru", "Ru", "Ru", "Ru", "Ru", "Zr", "Zr", "Zr", "Zr", "Ru", "Ru", "Ru", "Ru", "Zr", "Zr", "Ru", "Ru", "Zr", "Zr", "P", "P", "In", "P", "P", "As", "Zr", "In", "In", "As", "As", "As", "In", "In", "In", "In", "In", "In", "P", "P", "In", "In", "P", "P", "As", "As", "As", "As", "In", "In", "In", "In", "In", "P", "In", "P", "In", "P", "In", "P", "As", "As", "As", "As", "In", "In", "In", "In", "In", "P", "In", "P", "In", "P", "In", "P", "As", "As", "As", "As", "In", "In", "In", "In", "In", "P", "In", "P", "In", "P", "In", "P", "In", "As", "As", "In", "In", "In", "As", "As", "P", "P", "In", "In", "P", "In", "In", "P", "In", "As", "As", "In", "In", "In", "As", "P", "As", "P", "Zr", "P", "Zr", "Ru", "Ru", "Zr", "Zr", "In", "Ru", "Ru", "Ru", "Zr", "Zr", "Zr", "Zr", "Ru", "Ru", "Ru", "Ru", "Ru", "Ru", "Ru", "Ru", "Ru", "Ru", "Zr", "Zr", "Zr", "Zr", "Ru", "Ru", "Ru", "Ru", "Zr", "Zr", "Ru", "Ru", "Zr", "Zr", "Ru", "Ru", "Ru", "Ru", "Ru", "Ru", "Ru", "Ru", "Ru", "Ru", "Zr", "Zr", "Zr", "Zr", "Ru", "Ru", "Ru", "Ru", "Zr", "Zr", "Ru", "Ru", "Zr", "Zr", "Ru", "Ru"], "cartesian_positions_angstrom": [[-1.539, 1.88, -15.81], [-5.8, 4.871, -15.754], [-3.201, 5.818, -15.564], [1.027, 2.855, -15.567], [-0.74, 6.815, -15.191], [3.49, 3.764, -15.158], [1.441, 5.412, -15.132], [-2.799, 8.384, -15.069], [2.205, 8.22, -14.773], [6.434, 5.208, -14.714], [-5.358, 7.167, -14.063], [-1.137, 4.314, -14.047], [5.236, 7.599, -13.788], [0.943, 10.857, -13.773], [3.505, 5.842, -13.688], [-0.745, 8.818, -13.552], [-0.064, 1.473, -13.332], [-4.334, 4.244, -13.279], [1.772, 3.741, -13.141], [-2.442, 6.622, -13.009], [0.687, 6.512, -12.428], [-3.712, 9.292, -12.394], [1.692, 9.055, -12.37], [-2.104, 2.591, -12.083], [-1.291, 11.108, -11.823], [1.986, 2.038, -11.696], [-1.386, 7.995, -11.498], [-4.337, 6.526, -11.424], [-6.794, 5.451, -11.272], [3.8, 6.973, -11.253], [-1.728, 5.006, -10.927], [0.705, 5.269, -9.927], [4.456, 4.572, -9.724], [0.027, 10.507, -9.395], [2.218, 3.175, -9.376], [-3.042, 3.049, -9.396], [2.526, 9.156, -9.267], [-2.088, 8.887, -9.197], [-4.323, 5.703, -7.68], [0.047, 6.059, -7.466], [-2.164, 1.57, -7.469], [-6.31, 7.498, -7.458], [4.293, 6.024, -7.425], [-0.011, 0.177, -7.37], [2.172, 7.494, -7.366], [-2.204, 7.277, -7.316], [-4.248, 4.501, -5.309], [0.0, 10.502, -5.309], [0.0, 4.501, -5.309], [4.248, 4.501, -5.309], [2.124, 8.954, -5.309], [-2.124, 8.954, -5.309], [-2.124, 2.953, -5.309], [2.124, 2.953, -5.309], [-4.248, 6.048, -3.186], [2.124, 7.501, -3.186], [0.0, 0.047, -3.186], [-2.124, 7.501, -3.186], [0.0, 6.048, -3.186], [-2.124, 1.5, -3.186], [4.248, 6.048, -3.186], [2.124, 1.5, -3.186], [-4.248, 4.501, -1.062], [0.0, 10.502, -1.062], [0.0, 4.501, -1.062], [4.248, 4.501, -1.062], [2.124, 8.954, -1.062], [-2.124, 8.954, -1.062], [-2.124, 2.953, -1.062], [2.124, 2.953, -1.062], [-4.248, 6.048, 1.062], [2.124, 7.501, 1.062], [0.0, 0.047, 1.062], [-2.124, 7.501, 1.062], [0.0, 6.048, 1.062], [-2.124, 1.5, 1.062], [4.248, 6.048, 1.062], [2.124, 1.5, 1.062], [-4.248, 4.501, 3.186], [0.0, 10.502, 3.186], [0.0, 4.501, 3.186], [4.248, 4.501, 3.186], [2.124, 8.954, 3.186], [-2.124, 8.954, 3.186], [-2.124, 2.953, 3.186], [2.124, 2.953, 3.186], [-4.248, 6.048, 5.309], [2.124, 7.501, 5.309], [0.0, 0.047, 5.309], [-2.124, 7.501, 5.309], [0.0, 6.048, 5.309], [-2.124, 1.5, 5.309], [4.248, 6.048, 5.309], [2.124, 1.5, 5.309], [-2.121, 9.01, 7.348], [0.009, 4.431, 7.376], [-4.276, 4.44, 7.378], [2.184, 2.981, 7.391], [-2.154, 2.926, 7.452], [2.075, 8.937, 7.462], [4.271, 4.569, 7.496], [-0.013, 10.56, 7.542], [-2.023, 7.35, 9.288], [-6.271, 7.428, 9.439], [-0.112, 0.346, 9.499], [-4.175, 5.918, 9.516], [2.048, 7.428, 9.572], [0.036, 5.808, 9.603], [4.313, 6.182, 9.611], [-2.214, 1.795, 9.78], [-2.26, 8.796, 11.29], [-4.286, 4.301, 11.655], [4.251, 4.498, 11.691], [-0.193, 3.965, 11.75], [2.567, 2.422, 11.747], [2.073, 8.619, 11.821], [-0.43, 0.77, 12.193], [-3.664, 7.103, 12.738], [-0.258, 9.76, 12.941], [0.402, 6.225, 12.958], [-2.583, 2.451, 12.974], [3.76, 7.066, 13.28], [-6.375, 5.487, 13.356], [0.785, 2.206, 13.767], [-3.418, 5.12, 13.828], [2.491, 4.75, 13.975], [-1.491, 7.484, 14.189], [5.643, 4.293, 14.281], [7.759, 5.969, 14.394], [3.282, 9.123, 14.558], [1.564, 7.263, 14.648], [-0.66, 4.514, 14.79], [-4.859, 7.796, 14.923], [0.473, 9.766, 15.608], [4.714, 6.768, 15.65], [-0.956, 2.046, 15.925], [-3.091, 3.569, 15.968], [-7.29, 6.643, 15.962], [-5.101, 5.236, 16.01], [1.476, 3.204, 16.333], [-2.647, 6.13, 16.374], [4.101, 4.094, 16.548], [-0.101, 7.143, 16.649], [-2.301, 8.761, 16.636], [1.979, 5.766, 16.655], [7.065, 5.523, 17.342], [2.8, 8.577, 17.317], [-4.934, 7.518, 17.99], [-0.638, 4.556, 17.921], [-6.869, 5.136, 17.933], [-2.625, 2.127, 17.938], [4.094, 6.107, 18.335], [-0.157, 9.128, 18.339], [0.391, 1.7, 18.64], [-3.826, 4.688, 18.674], [2.441, 4.086, 18.614], [-1.903, 7.154, 18.628], [-3.079, 9.682, 19.344], [1.184, 6.67, 19.322], [6.205, 6.516, 19.91], [1.957, 9.517, 19.929], [-0.111, 11.183, 19.976], [4.111, 8.152, 19.967], [-1.857, 3.093, 20.242], [-6.106, 6.085, 20.271], [0.647, 4.01, 20.527], [-3.596, 7.005, 20.567], [2.802, 2.642, 20.596], [-1.43, 5.658, 20.587], [3.543, 5.5, 21.157], [-0.681, 8.495, 21.148], [0.118, 1.472, 21.824], [-4.12, 4.486, 21.845], [6.587, 5.053, 21.834], [2.358, 8.042, 21.872], [0.672, 6.058, 22.165], [-3.586, 9.048, 22.197], [5.418, 7.627, 22.535], [1.186, 10.634, 22.544], [-1.093, 4.046, 22.576], [-5.314, 7.014, 22.611], [2.001, 3.575, 23.149], [-2.256, 6.625, 23.203], [2.767, 6.406, 23.896], [-1.458, 9.452, 23.815]]}, "structure_relaxed_in_r2scan": {"lattice_angstrom": [[8.496, 6.001, 0.0], [-8.496, 6.001, 0.0], [-2.085, -2.848, 39.702]], "species": ["Ru", "Ru", "Ru", "Ru", "Ru", "Ru", "Ru", "Ru", "Zr", "Zr", "Zr", "Zr", "Ru", "Ru", "Ru", "Ru", "Zr", "Zr", "Ru", "Ru", "Zr", "Zr", "P", "P", "In", "P", "P", "As", "Zr", "In", "In", "As", "As", "As", "In", "In", "In", "In", "In", "In", "P", "P", "In", "In", "P", "P", "As", "As", "As", "As", "In", "In", "In", "In", "In", "P", "In", "P", "In", "P", "In", "P", "As", "As", "As", "As", "In", "In", "In", "In", "In", "P", "In", "P", "In", "P", "In", "P", "As", "As", "As", "As", "In", "In", "In", "In", "In", "P", "In", "P", "In", "P", "In", "P", "In", "As", "As", "In", "In", "In", "As", "As", "P", "P", "In", "In", "P", "In", "In", "P", "In", "As", "As", "In", "In", "In", "As", "P", "As", "P", "Zr", "P", "Zr", "Ru", "Ru", "Zr", "Zr", "In", "Ru", "Ru", "Ru", "Zr", "Zr", "Zr", "Zr", "Ru", "Ru", "Ru", "Ru", "Ru", "Ru", "Ru", "Ru", "Ru", "Ru", "Zr", "Zr", "Zr", "Zr", "Ru", "Ru", "Ru", "Ru", "Zr", "Zr", "Ru", "Ru", "Zr", "Zr", "Ru", "Ru", "Ru", "Ru", "Ru", "Ru", "Ru", "Ru", "Ru", "Ru", "Zr", "Zr", "Zr", "Zr", "Ru", "Ru", "Ru", "Ru", "Zr", "Zr", "Ru", "Ru", "Zr", "Zr", "Ru", "Ru"], "cartesian_positions_angstrom": [[-1.55, 1.855, -15.857], [-5.802, 4.857, -15.774], [-3.232, 5.794, -15.569], [1.051, 2.851, -15.679], [-0.722, 6.846, -15.272], [3.492, 3.76, -15.274], [1.416, 5.385, -15.184], [-2.874, 8.33, -15.026], [2.245, 8.161, -14.768], [6.442, 5.169, -14.784], [-5.366, 7.137, -14.035], [-1.064, 4.327, -14.054], [5.242, 7.526, -13.89], [0.901, 10.812, -13.8], [3.549, 5.752, -13.756], [-0.755, 8.815, -13.586], [-0.108, 1.433, -13.439], [-4.264, 4.198, -13.282], [1.806, 3.655, -13.269], [-2.338, 6.541, -13.039], [0.76, 6.479, -12.424], [-3.686, 9.272, -12.429], [1.847, 9.062, -12.375], [-2.182, 2.583, -12.184], [-1.315, 11.093, -11.857], [1.789, 2.072, -11.695], [-1.289, 7.918, -11.519], [-4.31, 6.535, -11.502], [-6.813, 5.494, -11.355], [3.858, 6.76, -11.285], [-1.664, 4.929, -10.945], [0.731, 5.29, -9.882], [4.437, 4.491, -9.661], [0.086, 10.518, -9.42], [2.161, 3.128, -9.374], [-3.192, 3.37, -9.213], [2.445, 8.914, -9.51], [-2.017, 8.886, -9.243], [-4.308, 5.766, -7.671], [0.036, 6.072, -7.45], [-2.2, 1.617, -7.5], [-6.324, 7.48, -7.419], [4.28, 6.038, -7.424], [-0.039, 0.188, -7.394], [2.151, 7.496, -7.372], [-2.191, 7.325, -7.311], [-4.248, 4.501, -5.309], [0.0, 10.502, -5.309], [0.0, 4.501, -5.309], [4.248, 4.501, -5.309], [2.124, 8.954, -5.309], [-2.124, 8.954, -5.309], [-2.124, 2.953, -5.309], [2.124, 2.953, -5.309], [-4.248, 6.048, -3.186], [2.124, 7.501, -3.186], [0.0, 0.047, -3.186], [-2.124, 7.501, -3.186], [0.0, 6.048, -3.186], [-2.124, 1.5, -3.186], [4.248, 6.048, -3.186], [2.124, 1.5, -3.186], [-4.248, 4.501, -1.062], [0.0, 10.502, -1.062], [0.0, 4.501, -1.062], [4.248, 4.501, -1.062], [2.124, 8.954, -1.062], [-2.124, 8.954, -1.062], [-2.124, 2.953, -1.062], [2.124, 2.953, -1.062], [-4.248, 6.048, 1.062], [2.124, 7.501, 1.062], [0.0, 0.047, 1.062], [-2.124, 7.501, 1.062], [0.0, 6.048, 1.062], [-2.124, 1.5, 1.062], [4.248, 6.048, 1.062], [2.124, 1.5, 1.062], [-4.248, 4.501, 3.186], [0.0, 10.502, 3.186], [0.0, 4.501, 3.186], [4.248, 4.501, 3.186], [2.124, 8.954, 3.186], [-2.124, 8.954, 3.186], [-2.124, 2.953, 3.186], [2.124, 2.953, 3.186], [-4.248, 6.048, 5.309], [2.124, 7.501, 5.309], [0.0, 0.047, 5.309], [-2.124, 7.501, 5.309], [0.0, 6.048, 5.309], [-2.124, 1.5, 5.309], [4.248, 6.048, 5.309], [2.124, 1.5, 5.309], [-2.102, 9.011, 7.355], [0.01, 4.431, 7.359], [-4.276, 4.451, 7.379], [2.194, 2.996, 7.387], [-2.161, 2.928, 7.465], [2.082, 8.938, 7.477], [4.286, 4.575, 7.489], [-0.001, 10.573, 7.542], [-1.988, 7.336, 9.275], [-6.25, 7.465, 9.433], [-0.084, 0.378, 9.497], [-4.159, 5.957, 9.51], [2.045, 7.456, 9.613], [0.066, 5.777, 9.605], [4.296, 6.193, 9.613], [-2.22, 1.805, 9.787], [-2.229, 8.811, 11.266], [-4.235, 4.377, 11.663], [4.293, 4.528, 11.696], [-0.081, 3.985, 11.77], [2.629, 2.444, 11.762], [2.133, 8.63, 11.894], [-0.366, 0.818, 12.196], [-3.644, 7.18, 12.746], [-0.335, 9.883, 12.967], [0.384, 6.25, 13.023], [-2.57, 2.481, 12.855], [3.842, 7.042, 13.3], [-6.397, 5.428, 13.37], [0.825, 2.24, 13.794], [-3.483, 5.182, 13.874], [2.513, 4.779, 14.035], [-1.487, 7.497, 14.282], [5.678, 4.343, 14.352], [7.768, 6.051, 14.408], [3.251, 9.122, 14.526], [1.611, 7.244, 14.682], [-0.774, 4.496, 14.776], [-4.844, 7.81, 14.943], [0.455, 9.728, 15.61], [4.67, 6.802, 15.704], [-0.948, 2.089, 15.963], [-3.116, 3.582, 15.986], [-7.291, 6.656, 15.979], [-5.135, 5.215, 16.016], [1.48, 3.175, 16.371], [-2.724, 6.131, 16.422], [4.089, 4.088, 16.559], [-0.081, 7.107, 16.652], [-2.325, 8.762, 16.65], [1.985, 5.787, 16.703], [7.047, 5.491, 17.311], [2.824, 8.599, 17.37], [-4.946, 7.507, 18.025], [-0.615, 4.551, 17.914], [-6.88, 5.151, 17.915], [-2.6, 2.122, 17.919], [4.091, 6.076, 18.383], [-0.17, 9.116, 18.333], [0.363, 1.688, 18.658], [-3.824, 4.69, 18.723], [2.444, 4.06, 18.61], [-1.894, 7.147, 18.626], [-3.067, 9.652, 19.359], [1.177, 6.678, 19.314], [6.22, 6.514, 19.911], [1.948, 9.487, 19.944], [-0.13, 11.149, 19.956], [4.104, 8.126, 19.991], [-1.847, 3.068, 20.244], [-6.125, 6.046, 20.27], [0.681, 4.007, 20.495], [-3.58, 6.975, 20.54], [2.786, 2.586, 20.594], [-1.436, 5.641, 20.577], [3.55, 5.458, 21.151], [-0.654, 8.448, 21.168], [0.092, 1.425, 21.794], [-4.124, 4.437, 21.892], [6.578, 4.983, 21.802], [2.391, 8.002, 21.888], [0.694, 6.018, 22.178], [-3.587, 9.005, 22.172], [5.397, 7.577, 22.543], [1.166, 10.594, 22.557], [-1.081, 4.016, 22.551], [-5.301, 6.925, 22.608], [1.987, 3.528, 23.123], [-2.237, 6.569, 23.199], [2.772, 6.317, 23.898], [-1.442, 9.364, 23.786]]}}], "notes_on_the_results": {"notes": ["at electron barriers under 0.10 eV the Fermi level is inside r²SCAN's own conduction band, whose electrons may hold the barrier up", "the search could add or remove atoms at the chemical potentials given, as if from a reservoir, and the interface energy includes what that gained; had the two crystals been their only source, with pure elements left over or the alloy's proportions shifted, the same cells would give 0.63 J/m², or less if those elements reacted in turn"]}, "run_times": ["structure search with the learned potential PET-MAD, 2 runs (185 to 209 atoms): 751 to 1,559 s each on 16 vCPUs (AMD EPYC, Intel Xeon).", "r²SCAN relaxation in our DFT code (185 atoms): 236 s on 60 vCPUs (AMD EPYC).", "r²SCAN single point in our DFT code (185 atoms): 813 s on 60 vCPUs (AMD EPYC)."]}